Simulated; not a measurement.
{"formula": "KNaBe2F6", "space_group": "C2/c", "property": "Bader charges", "method": {"name": "r²SCAN, with Bader's analysis of the density", "program": "our DFT code", "known_error": "In our tests on over 100 crystals, our DFT code's and VASP's mean charges of an element differed by 0.01 e in the median, and by about 0.3 e at most, in perchlorates, where our DFT code's match a calculation with all the electrons."}, "notes": ["A Bader charge is not an oxidation state: in a salt it's usually smaller, and in an alloy it also counts how the atoms share the space.", "Our own script averages the atoms' charges, and gives any maximum of the density on a bond between two like atoms of a non-metal or metalloid to those atoms.", "The remaining notes are on the crystal's structure and ground state.", "The gap of a halide in r²SCAN is typically 25 to 35% too narrow, by our tests."], "structure": {"cell": {"a": 9.879, "b": 9.852, "c": 5.098, "beta": 99.9}, "sites": [["K", "4e", 0, 0.1894, 0.25], ["Na", "4e", 0, 0.6024, 0.25], ["Be", "8f", 0.2177, 0.0842, 0.786], ["F", "8f", 0.1271, 0.419, 0.1632], ["F", "8f", 0.1494, 0.2206, 0.734], ["F", "8f", 0.1622, 0.0107, 0.0288]], "relaxed_in": "r²SCAN", "starting_structure": "a calculated one from the Alexandria database"}, "values": {"mean_charges_e": {"K": 0.91, "Na": 0.91, "Be": 1.78, "F": -0.9}, "mean_basin_volumes_Å3": {"K": 18.2, "Na": 8.0, "Be": 1.3, "F": 15.6}}, "ground_state": {"method": "r²SCAN", "program": "our DFT code", "energy_above_hull_meV_per_atom": 0, "magnetic_order": "none"}, "run_times": {"this_property": ["Our DFT code, r²SCAN single point with Bader charges (20 atoms, 196 k-points): 9 s on 16 vCPUs (AMD EPYC)."]}}